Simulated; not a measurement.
{"formula": "AgGeS2", "space_group": "Pmn2_1", "property": "Bader charges", "method": {"name": "r²SCAN, with Bader's analysis of the density", "program": "our DFT code", "known_error": "In our tests on over 100 crystals, our DFT code's and VASP's mean charges of an element differed by 0.01 e in the median, and by about 0.3 e at most, in perchlorates, where our DFT code's match a calculation with all the electrons."}, "notes": ["Sites are numbered by element in the order of the structure's list, and are given only where an element's atoms differ by 0.05 e or more.", "A Bader charge is not an oxidation state: in a salt it's usually smaller, and in an alloy it also counts how the atoms share the space.", "Our own script averages the atoms' charges, and gives any maximum of the density on a bond between two like atoms of a non-metal or metalloid to those atoms.", "Electrons between the atoms, as in an electride, count as an atom's unless the density has a maximum there."], "values": {"mean_charges_e": {"Ag": 0.45, "Ge": 1.08, "S": -0.76}, "charges_of_unlike_sites_e": {"S1": -0.74, "S2": -0.79}, "mean_basin_volumes_Å3": {"Ag": 21.4, "Ge": 16.3, "S": 24.7}}, "structure": {"cell": {"a": 4.599, "b": 7.827, "c": 4.834}, "sites": [["Ag", "2a", 0, 0.1326, 0], ["Ge", "2a", 0, 0.6204, 0.0307], ["S", "2a", 0, 0.392, 0.3576], ["S", "2a", 0, 0.8546, 0.2871]], "relaxed_in": "r²SCAN", "starting_structure": "a calculated one from the Alexandria database"}, "ground_state": {"method": "r²SCAN", "program": "our DFT code", "energy_above_hull_meV_per_atom": 104, "magnetic_order": "none"}, "run_times": {"this_property": ["Our DFT code, r²SCAN single point with Bader charges (8 atoms, 480 k-points): 33 s on 4 vCPUs (AMD EPYC)."]}}